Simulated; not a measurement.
{"formula": "ScTi", "space_group": "Pbcm", "property": "plasma frequency and Fermi velocity", "method": {"name": "r²SCAN", "program": "The DFT code and BoltzTraP2 26.3.1", "known_error": "In our tests on 28 metals, its plasma frequencies missed the measured ones by 13% in the median and were mostly too high, most of all in the magnets Fe and FeSn, at 1.7 and 2.6 times the measured."}, "notes": ["BoltzTraP2 interpolated the bands from 525 irreducible k-points. The sums over the Fermi surface are at 300 K, without spin–orbit coupling. The plasma frequency is Drude's, unscreened. All electrons are taken to have one mean free path λ, which isn't calculated. Correlations that make electrons heavier are left out.", "These are the figures of the magnetic order that is given, and can change much with that order.", "The remaining notes are on the crystal's structure and ground state.", "r²SCAN can give a metal moments that are too large, or that the real one lacks, and can choose the wrong order."], "caution": "Some of these results are doubtful; see the notes after them.", "values": {"plasma_frequency_eV": 0.56, "rms_fermi_velocity_1e5_m_per_s": 1.26, "resistivity_times_mean_free_path_1e-16_ohm_m2": 223, "lowest_plasma_frequency_eV": 0.51, "highest_plasma_frequency_eV": 0.63, "resistivity_times_mean_free_path_along_best_axis_1e-16_ohm_m2": 196, "resistivity_times_mean_free_path_along_worst_axis_1e-16_ohm_m2": 247}, "structure": {"cell": {"a": 7.242, "b": 4.931, "c": 4.812}, "sites": [["Sc", "4d", 0.1646, 0.0177, 0.25], ["Ti", "4d", 0.4129, 0.5616, 0.25]], "relaxed_in": "r²SCAN", "starting_structure": "a calculated one from the Open Quantum Materials Database"}, "ground_state": {"method": "r²SCAN", "program": "dft", "energy_above_hull_meV_per_atom": 46, "magnetic_order": "antiferromagnetic"}, "notes_on_the_results": {"notes": ["The plasma frequency is 0.63 eV along a, 0.53 along c and 0.51 along b, with a root mean square of 0.56. On their own k-mesh, these sums have 0.16 states per eV and atom at the Fermi level.", "The resistivity times λ is 196 × 10⁻¹⁶ Ω m² along a, 233 along c and 247 along b, with a harmonic mean of 223.", "In this method it has few carriers, whose number rests on a slight overlap of the bands, so these figures are only rough."]}, "run_times": {"this_property": ["r²SCAN single point with band energies, 5 runs (8 atoms, 490 k-points, spin-polarised): from 30 s (bands at 84 k-points) to 45 s (bands at 525 k-points) on 16 vCPUs (AMD EPYC), summing to 3.2 min.", "BoltzTraP2, band interpolation and Boltzmann transport, 3 runs (8 atoms, 18 bands): from 5 s (84 irreducible k-points) to 8 s (525 irreducible k-points) on 4 vCPUs (AMD EPYC), summing to 18 s.", "Together these used 53 vCPU-minutes."]}}